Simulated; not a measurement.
{"formula": "CaSiSe3", "space_group": "P2_1/c", "property": "spin–orbit splittings at the band edges", "method": {"name": "r²SCAN with spin–orbit coupling", "program": "dft", "known_error": "In our tests on 11 semiconductors with no atom heavier than tellurium, r²SCAN's split-off energies were typically 5% under the measured ones (in Carrier and Wei, arXiv:cond-mat/0403409), while its gaps are usually too narrow, and its spin splittings have had only one test against measurement (Sakano et al., arXiv:1205.3005)."}, "notes": ["The bands, and so the gap, were made self-consistent with spin–orbit coupling, with no atom moved.", "The crystal has an inversion, which with time reversal keeps every level twofold, so no band's spins are split.", "Coordinates of k are in the reciprocal axes of the conventional cell.", "The remaining notes are on the crystal's structure and ground state.", "The gap in r²SCAN+rVV10 is typically 20 to 30% too narrow, by our tests."], "structure": {"cell": {"a": 7.301, "b": 7.185, "c": 11.689, "beta": 113.87}, "sites": [["Ca", "4e", 0.2418, 0.1366, 0.2336], ["Si", "4e", 0.3578, 0.606, 0.3768], ["Se", "4e", 0.1436, 0.6694, 0.8675], ["Se", "4e", 0.3056, 0.1565, 0.9807], ["Se", "4e", 0.3501, 0.5193, 0.1924]], "relaxed_in": "r²SCAN+rVV10", "starting_structure": "a calculated one from the Alexandria database"}, "values": {"r²SCAN_gap_without_the_coupling_eV": 2.24, "r²SCAN_gap_with_the_coupling_eV": 2.23, "valence_top_at": "zone-boundary point k = (0.5, 0, 0)", "conduction_bottom_at": "near k = (0, 0.25, 0)", "valence_spin_splitting_meV": 0, "valence_spin_splitting_coefficient_α_eV_Å": 0, "conduction_spin_splitting_meV": 0, "conduction_spin_splitting_coefficient_α_eV_Å": 0}, "ground_state": {"method": "r²SCAN+rVV10", "program": "dft", "energy_above_hull_meV_per_atom": 76, "magnetic_order": "none"}, "notes_on_the_results": {"notes": ["Without the coupling, neither edge is a threefold level that lies clear of the other bands, so no split-off energy is given."]}, "run_times": {"this_property": ["r²SCAN single point (20 atoms, 24 k-points): 15 s on 4 vCPUs (AMD EPYC).", "r²SCAN single point (20 atoms, 72 k-points): 12 s on 16 vCPUs (AMD EPYC).", "r²SCAN single point with band energies, 4 runs (20 atoms, 24 k-points): from 10 s (bands at 11 k-points) to 25 s (bands at 70 k-points) on 16 vCPUs (AMD EPYC), summing to 66 s.", "r²SCAN+SOC single point with band energies (20 atoms, 24 k-points, with a search for the band edges over many further k-points): 30 s on 16 vCPUs (AMD EPYC).", "Together these used 30 vCPU-minutes."]}}